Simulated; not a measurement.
{"formula": "NbV6Ru5", "space_group": "Cmmm", "property": "magnetic ordering temperature, exchange couplings and magnons", "method": {"name": "r²SCAN linear response, with a classical Monte Carlo", "program": "The DFT code and UppASD 6.0.2"}, "notes": ["The spins are turned slightly, with all the electrons free to relax, and the energy is mapped on E = −Σ J e·e over pairs of unit vectors, so a positive J favours parallel spins.", "The Curie–Weiss temperature is much rougher than an ordering temperature, and can have the wrong sign where couplings compete.", "A coupling's neighbours are the number of such pairs that an atom of its first site has, on average.", "An element's sites are numbered as they come in the structure."], "caution": "Some of these results are doubtful; see the notes after them.", "structure": {"cell": {"a": 4.254, "b": 12.801, "c": 6.021}, "sites": [["Nb", "2a", 0, 0, 0], ["V", "4l", 0, 0.5, 0.2513], ["V", "8n", 0, 0.1661, 0.2493], ["Ru", "2d", 0, 0, 0.5], ["Ru", "4i", 0, 0.3306, 0], ["Ru", "4j", 0, 0.3323, 0.5]], "relaxed_in": "r²SCAN", "starting_structure": "a calculated one from the Alexandria database"}, "values": {"curie_temperature_K": 98, "mean_field_temperature_K": 106, "curie_weiss_temperature_K": 106, "model_keeps_the_order": true, "magnon_bandwidth_meV": 294, "mean_spins_with_what_they_induce_μB": {"V1": 0.28, "V2": 0.34}, "chief_couplings": [{"pair": "V1–V1", "distance_Å": 3.0, "neighbours": 1, "J_meV": 2.8}, {"pair": "V1–V1", "distance_Å": 3.03, "neighbours": 1, "J_meV": 0.71}, {"pair": "V1–V1", "distance_Å": 5.22, "neighbours": 2, "J_meV": -0.93}, {"pair": "V2–V2", "distance_Å": 3.0, "neighbours": 1, "J_meV": 1.52}, {"pair": "V2–V2", "distance_Å": 3.02, "neighbours": 3, "J_meV": 3.23}, {"pair": "V2–V2", "distance_Å": 4.26, "neighbours": 1, "J_meV": 0.8}, {"pair": "V2–V2", "distance_Å": 4.26, "neighbours": 4, "J_meV": -0.7}, {"pair": "V2–V2", "distance_Å": 4.26, "neighbours": 2, "J_meV": -0.44}, {"pair": "V2–V2", "distance_Å": 5.21, "neighbours": 6, "J_meV": {"from": -1.25, "to": 1.01}}, {"pair": "V1–V2", "distance_Å": 3.01, "neighbours": 4, "J_meV": 1.56}, {"pair": "V1–V2", "distance_Å": 4.26, "neighbours": 4, "J_meV": -0.37}, {"pair": "V1–V2", "distance_Å": 4.26, "neighbours": 4, "J_meV": 0.19}, {"pair": "V1–V2", "distance_Å": 5.23, "neighbours": 2, "J_meV": 1.13}, {"pair": "V1–V2", "distance_Å": 5.23, "neighbours": 2, "J_meV": 0.32}]}, "ground_state": {"method": "r²SCAN", "program": "dft", "energy_above_hull_meV_per_atom": 52, "magnetic_order": "ferromagnetic"}, "notes_on_the_results": {"notes": ["In this calculation it is a metal. The moments on Nb (0.16 μB), Ru1 (0.13 μB) and Ru2 (0.13 μB) count as induced, and not as spins. Induced moments are by Hirshfeld's partitioning.", "All of one atom's couplings add up to: V1 +23.3, V2 +29.2 meV. The model fades them out between 12 and 24 Å, and each sum is of the faded ones, though the chief couplings are given whole. Couplings that aren't listed change these sums markedly.", "In the model this order is stable against every small turn, so no spiral, canting or other order lies lower.", "Moments this small change their size as they turn, which the model leaves out, so the temperatures may be wrong by a factor of two or more.", "The magnons are from linear spin-wave theory without anisotropy, and the stiffness D of ħω = Dq² is 1380 meV Å². That is an exchange stiffness A of 6.4 pJ/m. But the long waves depend too much on distant couplings for that to be given as a value. The higher magnons would be broadened by the electrons' spin flips. The model holds these small moments at a fixed size, so its magnons may be far off.", "The response is on a k-mesh of 576 points, with a smearing of 0.1 eV.", "A metal's distant couplings converge slowly. In our test on 142 metals of up to 16 atoms, by the force theorem, a k-mesh 1.5 times as fine, with the couplings faded out by 36 Å, changed the mean-field temperature by a median 1%. It changed those stiffnesses and magnon speeds that we would give as values by a median 3%, and one in ten by over 14%, and it reversed the order's stability against small turns in 9 of the metals.", "The remaining notes are on the crystal's structure and ground state.", "DFT often gives a metal weak moments that the real one lacks, so this one's may not be real."]}, "run_times": {"this_property": ["r²SCAN single point (12 atoms, 120 k-points, spin-polarised, light settings): 8 s on 4 vCPUs (AMD EPYC).", "r²SCAN single point with exchange couplings (12 atoms, 576 k-points, spin-polarised): 9.9 min on 16 vCPUs (Intel Xeon).", "UppASD, classical Heisenberg Monte Carlo temperature scan with the model's ground state and spin waves (6 spins and 6,306 couplings per cell, supercells of some thousands of spins): 7.6 min on 4 vCPUs (AMD EPYC).", "Together these used 3.2 vCPU-hours."]}}